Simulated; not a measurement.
{"formula": "SrTeS3", "space_group": "P2_1/m", "property": "orbital make-up of the electronic states", "method": {"name": "r²SCAN+rVV10, with Löwdin's projections of the states", "program": "our DFT code", "known_error": "In our tests on 61 crystals, our DFT code and VASP agreed within 0.05 eV on a centre and 1 point on a share nine times in ten, but another choice of orbitals often changes a share by 10 to 60% of itself, and typically moves a centre by 0.1 eV, or by 0.3 for an early metal's d and 0.7 for a metal's p."}, "notes": ["Our DFT code projects the states on free atoms' orbitals, made orthogonal by Löwdin's method, and our own script averages over energy, so counts and shares are approximate.", "A shell's centre is the mean energy of the middle 80% of its filled states, over all its element's atoms, and its marks are the means around their 10% and 90% points. Its count includes its share of the bonds, so a formally empty shell has one too.", "Energies are from the valence-band top, and states are counted down to −17 eV. A shell may have gaps between its marks, so its centre is a mean and needn't be a level. Weight in a distant band can pull a mark far out, and the centre too.", "The shares of the highest filled and the lowest empty state are means over any states that are degenerate with them. Those within 0.3 eV can differ, since a flatter band nearby can outweigh that state.", "The rest of the states lies in shells that aren't named, such as most elements' outer s, or in no orbital, as between the atoms. Most metals' empty p shells aren't projected on, so their neighbours' counts and shares take in part of that weight.", "The empty d shell of Sr is projected on for the shares, and not for the counts.", "The d shell of Sr is wide enough to take in part of the neighbours' states, so its weight in the filled states can be too high.", "These states are calculated without spin–orbit coupling, which would split Te 5p.", "The remaining notes are on the crystal's structure and ground state.", "Without spin–orbit coupling, a narrow gap in r²SCAN+rVV10 of a compound of Sb, Te, Hg or Tl can be too wide as well as too narrow."], "caution": "The crystal's structure or ground state is in some doubt; see the notes after the results.", "structure": {"cell": {"a": 7.777, "b": 3.961, "c": 8.25, "beta": 98.22}, "sites": [["Sr", "2e", 0.1599, 0.25, 0.2881], ["Te", "2e", 0.672, 0.25, 0.1709], ["S", "2e", 0.1185, 0.25, 0.9054], ["S", "2e", 0.5627, 0.25, 0.7941], ["S", "2e", 0.8179, 0.25, 0.4418]], "relaxed_in": "r²SCAN+rVV10", "starting_structure": "a calculated one from the Alexandria database"}, "values": {"filled_shells": {"Te 5s": {"electrons_per_atom": 1.9, "centre_eV": -11.47, "lower_mark_eV": -14.8, "upper_mark_eV": -2.7}, "Te 5p": {"electrons_per_atom": 3.0, "centre_eV": null, "lower_mark_eV": null, "upper_mark_eV": -3.2}, "S 3p": {"electrons_per_atom": 4.9, "centre_eV": -2.35, "lower_mark_eV": -5.1, "upper_mark_eV": -0.8}}, "shares_within_0.3_eV_of_the_valence_band_top_percent": {"S 3p": 83, "Te 5s": 9, "Te 5p": 2, "Sr 4d": 2, "the rest": 3}, "shares_within_0.3_eV_of_the_conduction_band_bottom_percent": {"Te 5p": 48, "S 3p": 28, "Sr 4d": 6, "the rest": 17}, "shares_of_the_highest_filled_state_percent": {"S 3p": 87, "Te 5s": 8, "Sr 4d": 1, "Te 5p": 1, "the rest": 3}, "shares_of_the_lowest_empty_state_percent": {"Te 5p": 53, "S 3p": 21, "Sr 4d": 5, "the rest": 21}}, "ground_state": {"method": "r²SCAN+rVV10", "program": "our DFT code", "energy_above_hull_meV_per_atom": 109, "magnetic_order": "none"}, "notes_on_the_results": {"notes": ["Part of Te 5p lies far down, among the s bands, which pull its lower mark down to −12.1 eV, and can pull its centre too, which comes out at −5.42 eV, so neither is given as a value.", "The remaining notes are on the crystal's structure and ground state.", "The crystal lies 109 meV per atom above another structure of this formula, one built by analogy with a form of SrSnS₃, in space group P2_12_12_1."]}, "run_times": {"this_property": ["Our DFT code, r²SCAN+rVV10 single point with density of states, 2 runs (10 atoms, 128 k-points, 784-point k-mesh for the density of states): 36 to 42 s each on 16 vCPUs (Intel Xeon).", "Of these, the runs added for the analysis of the shells (methods run: r²SCAN+rVV10) used 9.6 vCPU-minutes.", "Of these, the runs added for the analysis of the band edges (methods run: r²SCAN+rVV10) used 11 vCPU-minutes.", "A calculation may also rest on runs that weren't added for it."]}}